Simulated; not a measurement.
{"formula": "AgMoO3F", "space_group": "P2_1/m", "property": "refractive index and optical absorption", "method": {"name": "r²SCAN by independent particles, moved to HSE06's gap, without excitons, local fields, phonons or spin–orbit coupling", "program": "dft", "known_error": "In our tests on 54 crystals with direct gaps over 1.2 eV, it missed the refractive index measured below the gap by 3% on average, while Abbe numbers were about a quarter too high, and absorption near the edge was often only half the measured."}, "notes": ["The onsets share the error of HSE06's gap. In our tests on 25 oxides of early transition metals to which it gave 2 to 4 eV, HSE06 missed the measured gap, mostly an edge of absorption, by 0.4 eV on average, and was usually too wide.", "Coordinates of k are in the reciprocal axes of the conventional cell.", "The remaining notes are on the crystal's structure and ground state.", "r²SCAN puts Cu's and Ag's filled d levels too high, so such a compound's gap is typically 0.8 to 1.5 eV too narrow, and can close."], "caution": "Some of these results are doubtful; see the notes after them.", "values": {"refractive_index_at_long_wavelengths": 2.24, "electronic_permittivity": 5.0, "refractive_index_at_589_nm": 2.39, "refractive_index_at_589_nm_by_polarisation": {"at 12° from c": 2.18, "along b": 2.37, "at 16° from a": 2.61}, "birefringence_at_long_wavelengths": 0.29, "birefringence_at_589_nm": 0.436, "abbe_number": 8.6, "onset_of_direct_absorption_at_1_per_μm_eV": 3.18, "onset_above_band_gap_eV": 0.04, "onset_of_direct_absorption_at_10_per_μm_eV": 3.24, "direct_absorption_at_589_nm_per_μm": 0, "efficiency_of_an_ideal_solar_cell_0.5_μm_thick_by_direct_absorption_percent": 3.0}, "structure": {"cell": {"a": 6.751, "b": 3.692, "c": 7.683, "beta": 117.95}, "sites": [["Ag", "2e", 0.0843, 0.25, 0.1806], ["Mo", "2e", 0.4271, 0.25, 0.7841], ["O", "2e", 0.2874, 0.25, 0.5348], ["O", "2e", 0.5695, 0.25, 0.1394], ["O", "2e", 0.7096, 0.25, 0.8331], ["F", "2e", 0.1407, 0.25, 0.8147]], "relaxed_in": "r²SCAN", "starting_structure": "a guess, made by putting other elements into another crystal's structure, and relaxing or resizing it with learned potentials"}, "ground_state": {"method": "r²SCAN", "program": "dft", "energy_above_hull_meV_per_atom": 0, "magnetic_order": "none"}, "notes_on_the_results": {"notes": ["Every transition is moved up by 1.02 eV, which makes the least direct gap 3.14 eV, as in HSE06. That is also its band gap.", "The transition across r²SCAN's least direct gap, at the zone-boundary point k = (0.5, 0, 0), is forbidden or nearly so: its Kane energy 2|p|²/m is under 0.01 eV. The first transition at that point whose mean Kane energy is 1 eV or more lies 0.06 eV higher. But absorption is strong just above that gap, so the transition across the least direct gap doesn't describe the edge.", "Some polarisation reaches 1 per μm at 3.16 eV, and at 3.55 eV all of them do, a spread of 0.39 eV. The first polarisation lies at 4° from a and the last nearly perpendicular to the ab plane, 89° apart.", "Up to 10 eV, the mean ε₂, smoothed, has peaks of 8.1 at 3.5 eV, 4.6 at 5.5 eV, 5.6 at 7.1 eV and 3.8 at 9.3 eV.", "Sunlight (AM1.5G) offers 1.2 mA/cm² above the band gap of 3.14 eV, of which a film 500 nm thick on a mirror, with no reflection at its front, absorbs 1.1. With only the radiative loss of a perfect absorber with that gap, a film's efficiency would be 3.0%.", "Spin–orbit coupling, which is left out, narrows the band gap by 0.06 eV, and may move the onsets by as much.", "The remaining notes are on the crystal's structure and ground state.", "The crystal's relaxation moved far from the starting structure."]}, "run_times": {"this_property": ["HSE06 single point with band energies (12 atoms, 54 k-points, bands at 10 k-points): 20 s on 16 vCPUs (AMD EPYC).", "r²SCAN single point with independent-particle optics, 2 runs (12 atoms, 96 k-points): 18 s (1 k-point for the optics, 28 empty bands) and 13 min (47 empty bands) on 4 vCPUs (AMD EPYC).", "Together these used 57 vCPU-minutes."]}}